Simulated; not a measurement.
{"step": "Mo(OH)* → MoO* + H*", "face": "Mo(321)", "about": "Part of a network of reactions for the thermal atomic layer deposition of Mo on itself. The slab was cut from the crystal at rev-vdW-DF2's lattice (a = 3.149 Å), and is 8.2 Å thick, with its lowest 45% of atoms held. It has narrow (110) terraces, between close-packed steps. In rev-vdW-DF2's tests of this slab with Cl, CO and an adatom, a finer k-mesh than the energies' moved an energy of adsorption by up to 0.02 eV (0.9%), a wider cell (where the site was the same) by 0.010 eV (0.5%), and more held layers by 0.007 eV (0.4%), where the percentages are of those energies' mean size.", "method": "Plane-wave PAW DFT in our DFT code. rev-vdW-DF2 made the structures and vibrations, from starts that learned potentials proposed, and r²SCAN+rVV10, optB88-vdW and RPBE are single points on those structures. optB88-vdW is close kin to rev-vdW-DF2, so their agreement shows little, and RPBE has no dispersion, so it binds large fragments too weakly. A star marks what is adsorbed. Each fragment is alone in its cell on a clean face, where a film that grows is crowded and rough. Energies are electronic, with no zero-point energy unless they say so. The slab is Mo66, with its lowest 30 atoms held, in a cell of 1.11 nm² by 25 Å, with a dipole correction. Its k-mesh is 2×2 shifted for structures and 3×3 for energies, which are extrapolated from a Gaussian smearing of 0.2 eV. Each energy had a search for lower electronic states. rev-vdW-DF2's also tested for a magnet, and the other methods have spin only where it found one. Wavenumbers are with the slab held still, so by the reduced mass the stretch of a bond to one of its atoms is too low, by up to about half where that atom is much the lighter. Reactants and products are each at their lowest found, and apart, from runs that aren't among those timed here. Atoms count as bonded within 1.22 times the sum of their covalent radii plus 0.1 Å, and hollows of different stacking aren't told apart.", "search": "The learned potential PET-MAD began 18 scans and 40 guesses with the bonds half made, and refined the lowest, which it also tried at 24 other places. Another learned potential climbed from 32 copies of the lowest tops. DFT tried 4 of the lowest paths, and a lower one may exist. Moves between sites and conformers are taken to be faster than the step. One calculator jumped between all these structures, which is the likely cause of any warning on its trajectory's energy.", "known_errors": ["Against 15 barriers of small molecules on Ru, Rh, Ir and NiAl, derived from measurements (three are those of functionals that match molecular beams, one of them RPBE), the mean absolute error was 0.41 eV (46% of the mean size) in rev-vdW-DF2, 0.50 (55%) in r²SCAN+rVV10, 0.35 (39%) in optB88-vdW and 0.16 (18%) in RPBE. On average rev-vdW-DF2 put the 7 from the gas 0.56 eV (77%) too low, the 5 splittings on the surface 0.29 eV (31%) too low and the 3 recombinations 0.28 eV (22%) too high. In rev-vdW-DF2, 29 differences between them of over 0.2 eV (0.87 on average) were 58% off, and 86% had the right sign. So rev-vdW-DF2 missed our pass mark (0.2 eV and 25%, with differences under 50% off and 85% right in sign). RPBE met it. Trends between faces are barely tested. No measured case had a halogen, a precursor or a large ligand, or was on Mo or a silicide.", "In all 26 whole reactions that were checked against tabulated enthalpies (of metal halides, carbonyls and RuO₄), all four methods put the way from the gaseous precursor to the film too far uphill, by a mean 1.6 to 1.9 eV a molecule (47% to 57% of the mean size). Their spread doesn't show this error, and how it's shared among the steps is unknown.", "A random 162 steps were searched again on PET-MAD alone, about three times as hard and from another seed. In rev-vdW-DF2 its top was over 0.1 eV lower (about 14% of a typical barrier) in 24, and that much higher in 11. Only 10 of the lower ones were converged saddles that lead to the products, and those were at most 0.5 eV lower.", "As a test of the program alone, VASP made r²SCAN+rVV10 single points on the same structures for 1099 steps of smaller fragments without spin. Its barriers differed from our DFT code's by a mean 0.004 eV (0.6% of their mean size), and by at most 0.03."], "outcome": "The top is a saddle that was converged on DFT's forces, with a negative curvature along its mode. DFT relaxations from its two sides gave the structures before and after it. Those could stop at 0.05 eV/Å, so either may be a shelf and no true minimum.", "top_above_the_reactants_eV": {"rev-vdW-DF2": 0.88, "r²SCAN+rVV10": 1.04, "optB88-vdW": 0.93, "RPBE": 0.89, "range": "0.16 eV, 17% of their mean size (0.16 eV without RPBE)"}, "reaction_energy_eV": {"rev-vdW-DF2": -1.18, "r²SCAN+rVV10": -1.26, "optB88-vdW": -1.2, "RPBE": -1.2, "range": "0.08 eV, 7% of their mean size (0.08 eV without RPBE)", "signs": "agree"}, "rates": {"about": "By transition-state theory, at kT/h over the highest in free energy of the top and the two sides, with no tunnelling, diffusion or count of equivalent paths. Where two fragments meet, a constant is per site, and is to be multiplied by both coverages. The adsorbate's atoms vibrate harmonically on a rigid slab, with imaginary modes and those under 50 cm⁻¹ raised to that, which understates the entropy of what is loosely bound.", "°C": [200, 300, 400], "forward": {"rev-vdW-DF2_zero_point_change_to_the_top_eV": -0.19, "rev-vdW-DF2_prefactor_over_the_top_at_300_°C_per_s": "8.8e+12", "log10_rate_constant_per_s": {"rev-vdW-DF2": [5.5, 6.9, 7.8], "r²SCAN+rVV10": [3.9, 5.5, 6.7], "optB88-vdW": [5.0, 6.4, 7.4], "RPBE": [5.5, 6.8, 7.8], "range": [1.6, 1.4, 1.1], "range_without_RPBE": [1.6, 1.4, 1.1]}}, "backward": {"rev-vdW-DF2_zero_point_change_to_the_top_eV": -0.09, "rev-vdW-DF2_prefactor_over_the_top_at_300_°C_per_s": "1.7e+13", "log10_rate_constant_per_s": {"rev-vdW-DF2": [-7.9, -4.1, -1.5], "r²SCAN+rVV10": [-10.4, -6.2, -3.3], "optB88-vdW": [-8.6, -4.7, -2.0], "RPBE": [-8.1, -4.4, -1.7], "range": [2.5, 2.1, 1.8], "range_without_RPBE": [2.5, 2.1, 1.8]}}}, "in_rev-vdW-DF2": {"apart": {"Mo(OH)*": "Mo to 6 Mo; O to 2 Mo", "MoO*": "Mo to 6 Mo; O to 2 Mo", "H*": "H to 2 Mo"}, "along_the_path": {"before": {"eV_against_the_top_on_the_structures_mesh": -0.78, "parting_O2–H3_Å": 0.98, "bonded": "Mo to 6 Mo; O to 1 Mo"}, "top": {"eV_against_the_top_on_the_structures_mesh": 0.0, "parting_O2–H3_Å": 1.33, "bonded": "Mo to 6 Mo; O to 1 Mo; H to 1 Mo"}, "after": {"eV_against_the_top_on_the_structures_mesh": -1.79, "parting_O2–H3_Å": 3.11, "bonded": "Mo to 6 Mo; O to 2 Mo; H to 3 Mo"}}, "at_the_top": {"bonds_to_the_slab_Å": {"Mo1–Mo(s)": [2.45, 2.64, 2.76, 2.85, 3.0, 3.07], "O2–Mo(s)": [2.1], "H3–Mo(s)": [2.06]}, "own_bonds_Å": {"Mo1–O2": 1.96}, "bader_charge_e": -0.55, "bader_charges_e": {"Mo1": 0.37, "O2": -1.01, "H3": 0.09}, "work_function_eV": {"clean": 4.45, "with_it": 4.55}, "d_band_centre_of_the_bonded_atoms_when_clean_eV": -0.2, "largest_move_of_a_slab_atom_Å": 0.12, "wavenumbers_cm-1": "1498i 97 123 183 197 294 524 553 1009", "structure_Å": "Mo1 0.00 0.00 0.77; O2 -1.70 0.62 1.52; H3 -2.45 1.41 0.74; Mo(s) 1.33 -1.68 -1.42; Mo(s) -0.72 0.21 -1.56; Mo(s) 0.27 2.60 -0.70; Mo(s) 2.23 0.73 -0.68; Mo(s) -2.72 -0.52 0.08; Mo(s) -0.67 -2.44 0.03"}}, "run_times": ["a search for a fragment's poses with the learned potential PET-MAD (69 atoms): 285 s on 16 vCPUs (AMD EPYC).", "a search for a step's saddles with the learned potential PET-MAD (69 atoms): 668 s on 16 vCPUs (AMD EPYC).", "rev-vdW-DF2 search for a saddle and its ends in our DFT code, with the learned potential PET-MAD choosing the steps, 2 runs (69 atoms): 846 to 1,337 s each on 16 vCPUs (AMD EPYC).", "rev-vdW-DF2 relaxation of a slab in our DFT code (66 atoms): 29 s on 16 vCPUs (AMD EPYC).", "rev-vdW-DF2 single point on a slab in our DFT code, with a search for lower electronic states, 3 runs (66 to 69 atoms): 16 to 437 s each on 16 vCPUs (AMD EPYC).", "r²SCAN+rVV10 single point on a slab in our DFT code, with a search for lower electronic states, 2 runs (66 to 69 atoms): 117 to 234 s each on 16 vCPUs (AMD EPYC, Intel Xeon).", "optB88-vdW single point on a slab in our DFT code, with a search for lower electronic states, 2 runs (66 to 69 atoms): 36 to 83 s each on 16 vCPUs (AMD EPYC).", "RPBE single point on a slab in our DFT code, with a search for lower electronic states, 2 runs (66 to 69 atoms): 34 to 67 s each on 16 vCPUs (AMD EPYC).", "searches for saddles and their ends with a learned potential, and not DFT (69 atoms): 22 s on one shared H100.", "rev-vdW-DF2 force constants of an adsorbate by finite differences in our DFT code (69 atoms): 395 s on 16 vCPUs (Intel Xeon)."]}